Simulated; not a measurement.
{"formula": "Rh4IrAl5", "space_group": "P4/mmm", "property": "plasma frequency and Fermi velocity", "method": {"name": "r²SCAN", "program": "The DFT code and BoltzTraP2 26.3.1", "known_error": "In our tests on 28 metals, its plasma frequencies missed the measured ones by 13% in the median and were mostly too high, most of all in the magnets Fe and FeSn, at 1.7 and 2.6 times the measured."}, "notes": ["BoltzTraP2 interpolated the bands from 13776 irreducible k-points. The sums over the Fermi surface are at 300 K, without spin–orbit coupling. The plasma frequency is Drude's, unscreened. All electrons are taken to have one mean free path λ, which isn't calculated. Correlations that make electrons heavier are left out."], "values": {"plasma_frequency_eV": 4.34, "rms_fermi_velocity_1e5_m_per_s": 6.45, "resistivity_times_mean_free_path_1e-16_ohm_m2": 20.3, "lowest_plasma_frequency_eV": 4.19, "highest_plasma_frequency_eV": 4.41, "resistivity_times_mean_free_path_along_best_axis_1e-16_ohm_m2": 19.0, "resistivity_times_mean_free_path_along_worst_axis_1e-16_ohm_m2": 23.4}, "structure": {"cell": {"a": 2.98, "c": 14.914}, "sites": [["Rh", "2g", 0, 0, 0.2007], ["Rh", "2g", 0, 0, 0.4002], ["Ir", "1a", 0, 0, 0], ["Al", "1d", 0.5, 0.5, 0.5], ["Al", "2h", 0.5, 0.5, 0.1015], ["Al", "2h", 0.5, 0.5, 0.3007]], "relaxed_in": "r²SCAN", "starting_structure": "a calculated one from the Open Quantum Materials Database"}, "ground_state": {"method": "r²SCAN", "program": "dft", "energy_above_hull_meV_per_atom": 1, "magnetic_order": "none"}, "notes_on_the_results": {"notes": ["The plasma frequency is 4.41 eV in the ab plane and 4.19 along c, with a root mean square of 4.34. On their own k-mesh, these sums have 0.23 states per eV and atom at the Fermi level.", "The resistivity times λ is 19.0 × 10⁻¹⁶ Ω m² in the ab plane and 23.4 along c, with a harmonic mean of 20.3."]}, "run_times": {"this_property": ["r²SCAN single point with band energies (10 atoms, 507 k-points, bands at 70 k-points): 17 s on 4 vCPUs (AMD EPYC).", "r²SCAN single point with band energies, 27 runs (10 atoms, 507 k-points): from 7 s (bands at 387 k-points) to 23 s (bands at 1,265 k-points) on 16 vCPUs, summing to 6.9 min.", "BoltzTraP2, band interpolation and Boltzmann transport, 5 runs (10 atoms, 8 bands): from 12 s (70 irreducible k-points) to 79 s (2,530 irreducible k-points) on 4 vCPUs (AMD EPYC), summing to 2.5 min.", "BoltzTraP2, band interpolation and Boltzmann transport, 2 runs (10 atoms, 8 bands): 6.3 min (6,672 irreducible k-points) and 20 min (13,776 irreducible k-points) on 32 vCPUs (AMD EPYC).", "Together these used 16 vCPU-hours."]}}